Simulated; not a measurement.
{"what": "the O 1s XPS line, atom by atom", "series": ["the O 1s line in this stack, by the atom's bonds and depth, with typical atoms of the commonest and the most unlike bondings"], "stack": "nitrided GeO₂ on Ge(001)", "model": "The clean cell has 193 atoms and is 11.4 × 11.4 Å in the plane. It repeats 17 Å of Ge and 11 Å of amorphous GeO₂, with no vacuum. In the plane the Ge has r²SCAN's lattice constant (a = 5.677 Å). The film is one small, fully bonded network of about 3.6 g/cm³, which stands in for the glass. It has five N atoms near interface 1 and three near interface 2, but its band edges and permittivity are taken as the pure oxide's. The channel's atoms with one, two and three bonds to O or N number 1, 7 and 0 at interface 1, and 4, 3 and 1 at interface 2. The cell is one of 48 networks that were annealed by switching bonds under a model of springs, with four H atoms on chosen sorts of site. The learned potential PET-MAD relaxed the lowest, and r²SCAN chose among eight for a low energy, a clean gap, a small field in the channel and a usual density. The cell was aged until 47 anneals and pushes with PET-MAD proposed nothing that r²SCAN put 0.01 eV lower. r²SCAN then relaxed its atoms and its period. A real interface has many local structures, and this is only one.", "method": "XPS binding energies by ΔSCF in VASP 6.6.1, with plane waves to 420 eV and PAW potentials, in the screened hybrid HSE06, the meta-GGA r²SCAN and the GGA PBEsol, each self-consistent. A binding energy is the total energy with one core electron taken from one atom, less the ground state's, with the atoms held. The valence electrons relax about the hole. The hole is spherical and has no spin, and the other core electrons are frozen, so there are no multiplets, spin–orbit splittings, satellites or widths. The structures were relaxed beforehand in our DFT code's HSE06. The runs have the one k-point (¼, ¼, ¼). The electron leaves the cell, and the hole's periodic images are removed by this study's own solution of Komsa and Pasquarello's model, with the layers' calculated optical permittivities. That leaves a lone hole at its nearest interface, with the thick layer on each side going on for ever, and with any layer of under 8.5 Å between them as it is. No layer has free carriers. The PAW files are Ge_d_GW, H, N and O. VASP's warning from BRMIX comes once, as a charged cell's run starts from neutral atoms' densities, and is harmless there. Where mixing didn't settle, a run went on by direct minimisation, and any error from FEXCP is that first try's.", "known_errors": "Against measurements, this study's HSE06 values (r²SCAN's at metals) were off on average by 0.32 eV (28.4%) in 55 shifts of atoms at interfaces or defects (with the right sign in 50 of the 51 of 0.3 eV or more), 0.33 eV (12.1%) in 16 shifts between layers (with the right sign in 16 of the 16 of 0.3 eV or more) and 0.42 eV (42% of a typical shift of 1 eV) in 38 lines counted from another element's or from a metal's Fermi level. Our marks are 25% with nine right signs in ten for each of the first two groups, and 0.5 eV for the third. By those, the first misses. Without GeO₂'s values, whose miss led us to change Ge's PAW file, the first group was 0.29 eV (26.6%) off, and the first misses. 49 more measured values have no calculated one. A measured peak's assignment to a bonding is itself often inferred, and some were measured on another shell, as Ga's and Ge's 3d. Of the shifts in the first two groups, O's 12 were 0.50 eV (32.1%) off. As a test of the frozen core, HSE06's shifts between gas molecules were set against all-electron ΔSCF in PySCF: O 1s was, on average over 15 shifts, 0.02 eV (1%) off. In r²SCAN, a cell of twice the area moved six shifts in three clean stacks by up to 0.04 eV (4% of a shift of 1 eV), and a 4 × 4 mesh of k-points by up to 0.01. A shift between two layers includes this model's interface dipole. Its error can only be judged from the band offsets, which have the functional's own error too.", "notes": ["A hole and its periodic images can pull an empty level under the filled ones, and the lowest state then has electrons in that level, which sudden photoemission need not put there. Where that happened or was likely, or the run didn't settle, the value is instead that of the state which direct minimisation reaches from the ground state's orbitals, with no empty bands, of which VASP warns. That is so in PBEsol for O139."], "conventions": "A shift is positive where the binding energy is higher, and counts from a layer's mean line in the clean stack: O 1s from that of the amorphous GeO₂. A mean line is that of the layer's regular inner atoms, with their mean initial state and the mean screening of up to three of them. A shift's initial-state part is that of the core's Kohn–Sham level in the ground state, and its final-state part is the rest, which comes from how the hole is screened. Each binding energy is calculated as a difference from the same line in a gas, and put on an absolute scale by the measured O 1s at 539.9 eV in H₂O (as given in Huang, J. Chem. Theory Comput., 20, 7990, 2024). A shift uses no measured value. The valence edge of Ge is its bulk's, at the layer's middle in the clean stack, in each functional's own bands, and a crystal's includes spin–orbit coupling. Its distance from this cell's last filled level is our DFT code's, with r²SCAN's for PBEsol. A measurement from the Fermi level is higher by that level's height over the edge. An IAO charge is an atom's charge in our DFT code's intrinsic atomic orbitals, in HSE06, without the hole. Atoms keep their numbers in the clean stack. A depth counts from the plane that divides two layers, which an interface's own atoms can lie on either side of. Both interfaces are Ge(001) under nitrided GeO₂.", "mean_lines": [{"line": "O 1s", "layer": "amorphous GeO₂", "inner_atoms": 20, "of_which_a_hole_counts_in_the_mean": 3, "shift_eV": "the zero", "O 1s binding energy from the valence edge of Ge, eV": {"HSE06": 531.3, "r²SCAN": 531.48, "PBEsol": 531.67}, "standard_deviation_of_their_initial_state_shifts_in_PBEsol_eV": 0.16, "slope_of_the_layer's_initial_state_shifts_along_z_in_PBEsol_eV_per_nm": -0.04, "part of the line that is screening by the other layers, in the continuum model, eV": -0.21}], "atoms_with_a_hole": [{"atom": "O178", "place": "0.3 Å into the Ge from interface 1", "bonds_angstrom": {"Ge114": 1.765, "Ge95": 1.793}, "bond_angles_degrees": [126], "iao_charge": -0.85, "O 1s shift, eV": {"HSE06": -0.69, "r²SCAN": -0.67, "PBEsol": -0.64}, "parts_of_PBEsol's_shift_eV": {"initial_state": 0.08, "final_state": -0.72}}, {"atom": "O139", "place": "5.4 Å into the amorphous GeO₂ from interface 1", "bonds_angstrom": {"Ge117": 1.752, "Ge125": 1.759}, "bond_angles_degrees": [131], "iao_charge": -0.83, "O 1s shift, eV": {"HSE06": 0.24, "r²SCAN": 0.23, "PBEsol": 0.22}, "parts_of_PBEsol's_shift_eV": {"initial_state": 0.24, "final_state": -0.02}}, {"atom": "O164", "place": "5.0 Å into the amorphous GeO₂ from interface 2", "bonds_angstrom": {"Ge130": 1.739, "Ge121": 1.754}, "bond_angles_degrees": [132], "iao_charge": -0.84, "O 1s shift, eV": {"HSE06": 0.03, "r²SCAN": 0.02, "PBEsol": 0.04}, "parts_of_PBEsol's_shift_eV": {"initial_state": -0.01, "final_state": 0.05}}, {"atom": "O155", "place": "5.0 Å into the amorphous GeO₂ from interface 2", "bonds_angstrom": {"Ge136": 1.748, "Ge109": 1.765}, "bond_angles_degrees": [120], "iao_charge": -0.84, "O 1s shift, eV": {"HSE06": -0.17, "r²SCAN": -0.16, "PBEsol": -0.13}, "parts_of_PBEsol's_shift_eV": {"initial_state": -0.1, "final_state": -0.03}}], "agreement_of_the_functionals_on_those_shifts": {"margin": 0.1, "all methods": {"on_each_atom's_sign": {"agree": 3, "disagree": 0, "too_close_to_tell": 1}, "on_each_pair's_order": {"agree": 6, "disagree": 0}}, "r²SCAN against HSE06": {"on_each_atom's_sign": {"agree": 3, "disagree": 0, "too_close_to_tell": 1}, "on_each_pair's_order": {"agree": 6, "disagree": 0}, "mean_difference": 0.0025, "mean_absolute_difference_as_percent_of_the_mean_size": 4.4, "mean_absolute_difference_in_changes_between_atoms_as_percent_of_their_mean_size": 3.7}, "PBEsol against HSE06": {"on_each_atom's_sign": {"agree": 3, "disagree": 0, "too_close_to_tell": 1}, "on_each_pair's_order": {"agree": 6, "disagree": 0}, "mean_difference": 0.02, "mean_absolute_difference_as_percent_of_the_mean_size": 10.6, "mean_absolute_difference_in_changes_between_atoms_as_percent_of_their_mean_size": 8.0}}, "PBEsol's initial-state shifts of all the O atoms, with no hole": [{"layer": "amorphous GeO₂", "bonded_to": "two Ge", "atoms": 56, "mean_eV": -0.02, "range_eV": [-0.43, 0.31]}], "median minutes for one hole on 32 CPUs, with each functional starting from the last one's orbitals": {"PBEsol": 6.2, "r²SCAN": 7.9, "HSE06": 56.1}, "run_times": ["single points of the ground state in VASP, in PBEsol, then r²SCAN, then HSE06 (193 atoms): 5,339 s on 32 vCPUs (AMD EPYC).", "single points with a core hole in VASP, in PBEsol, then r²SCAN, then HSE06, 4 runs (193 atoms): 3,025 to 4,787 s each on 32 vCPUs (AMD EPYC, Intel Xeon).", "single points with a core hole and no empty bands in VASP, from PBEsol's ground state, in PBEsol (193 atoms): 503 s on 32 vCPUs (AMD EPYC)."]}